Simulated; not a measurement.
{"formula": "Y2Ag2SeS3", "space_group": "Cm", "property": "second-order optical susceptibility", "method": {"name": "r²SCAN perturbation theory to third order, for the electrons at low frequency with the ions held", "program": "The DFT code, with our own scripts for the figures over directions", "known_error": "In our tests on CdTe, ZnGeP₂, GaAs and ZnO, whose gaps in r²SCAN are under 1.5 eV, the largest entries were 1.2, 1.2, 1.35 and 3.2 times those measured with infrared light (ZnO's by Zu et al., arXiv:2304.14532), and a smaller entry was far rougher."}, "notes": ["The response has local fields but no excitons, and keeps r²SCAN's own gap, which is about 1.5 eV on its k-mesh, though a mesh can miss the band edges.", "d is half of χ⁽²⁾, in Voigt's notation with x, y and z along a, b and c. Symmetry, and Kleinman's at low frequency, gives the entries that aren't listed, and all change sign in the inverted crystal.", "A powder's d is Kurtz and Perry's root mean square over orientations, which ignores phase matching. The largest d is a size, without its sign.", "Miller's ratio is the powder's d over the cube of the mean linear susceptibility.", "The remaining notes are on the crystal's structure and ground state.", "r²SCAN puts Cu's and Ag's filled d levels too high, so such a compound's gap is typically 0.6 to 1.1 eV too narrow, and can close."], "structure": {"cell": {"a": 9.465, "b": 9.226, "c": 4.135, "beta": 90.85}, "sites": [["Ag", "4b", 0, 0.2493, 0], ["Y", "2a", 0.2401, 0, 0.7917], ["Y", "2a", 0.7544, 0, 0.2519], ["Se", "2a", 0.4501, 0, 0.3001], ["S", "2a", 0.0468, 0, 0.2802], ["S", "4b", 0.2482, 0.3004, 0.7555]], "relaxed_in": "r²SCAN", "starting_structure": "a calculated one from the Open Quantum Materials Database"}, "values": {"powder_d_pm_per_V": 5.94, "largest_d_with_pump_and_harmonic_polarised_alike_pm_per_V": 11.8, "light_polarised_for_that_d": "at θ = 19° from z and φ = 180° from x", "d_pm_per_V": {"d33": -8.48, "d13": 5.99, "d11": -5.22, "d12": -2.52, "d32": -2.38, "d31": 1.41}, "refractive_indices_for_light_polarised": {"at θ = 3° from z and φ = 0° from x": 2.597, "along b": 2.706, "at θ = 87° from z and φ = 180° from x": 2.731}, "miller_ratio_pm_per_V": 0.025}, "ground_state": {"method": "r²SCAN", "program": "dft", "energy_above_hull_meV_per_atom": 27, "magnetic_order": "none"}, "run_times": {"this_property": ["r²SCAN DFPT Raman tensors and χ⁽²⁾ with their ground state (8 atoms, 96 k-points, 324-point k-mesh for the density and further k-points of its own for the field's response): 28 min on 16 vCPUs (Intel Xeon)."]}}